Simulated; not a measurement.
{"material": "amorphous W₇₆Al₂₄", "family": "amorphous metals", "design": {"base": "W", "second": "Al", "second_percent": 24, "third": null, "third_percent": 0, "fourth": null, "fourth_percent": 0}, "nominal_atomic_percent": {"Al": 24.0, "W": 76.0}, "method": "One cell of this glass, which learned potentials quenched from the melt and DFT then relaxed. One cell's values scatter about the glass's. So fast a quench leaves more disorder than a real glass has, and the composition may really crystallise or unmix. VASP then calculated the cells in r²SCAN at one k-point, without spin. A cell counts as relaxed if no force is over 0.15 eV/Å. For the moduli, our DFT code relaxed the atoms of this cell further, to a tolerance of 0.01 eV/Å, in r²SCAN at one k-point, at VASP's volume and with spin treated as in VASP. No atom moved by more than 0.04 Å. Our DFT code then relaxed the atoms again under each of six strains, at ±1%. A cell gives no moduli if an atom then moves by over 0.15 Å. One k-point is coarse for a metal, so a finer mesh could move the moduli either way. The moduli are Voigt's averages, an upper bound. Neighbours are counted within the mean of their solid-angle shells, and their means are over the atoms. The mean bond length averages each kind of bond's median. The formation energy is from the elements' crystals and molecules, whose runs had their own cutoff and k-meshes, with no correction.", "check_against_measurements": {"summary": "Against measurements on amorphous metals, this method's mean error, and its root-mean-square error in a change, were: density 3% high and 9% (31 cases); Young's modulus 9% low and 17% (58 cases, and 2 with no value). Over amorphous materials of all sorts, they were 1% high and 2% for 50 bond lengths, and 1% high and 13% for 53 coordination numbers. No formation energy or thermal conductivity was compared. Magnetisations were compared almost only for alloys rich in Fe, Co and Ni. The spins start parallel, so a dilute alloy can keep a moment here and really be no ferromagnet, as Co₄₅Y₅₅ did, with 0.12 T. Moduli for which DFT relaxed the atoms under strain, as here, weren't compared with measurements. In those that were, a learned potential proposed how the atoms shift, which relaxes them less fully, and so gives stiffer values. So this record's method is probably further below measured moduli, on average, than that comparison shows.", "properties": {"density": {"bar": "missed, with an error in a change of 9%, against a bar of 5.5% and 80% for predicting no change", "least_change_taken_as_resolved": "10%"}, "Young's modulus": {"bar": "unchecked", "least_change_taken_as_resolved": "22%"}}}, "atoms_in_the_cell": {"Al": 24, "W": 76}, "density_g_per_cm3": 15.265, "youngs_modulus_gpa": 204.707, "mean_coordination": 12.58, "mean_bond_length_angstrom": 2.83, "formation_energy_ev_per_atom": 0.234, "bulk_modulus_gpa": 235.12, "shear_modulus_gpa": 75.544, "failures": [], "structure_from_the_learned_potential": {"cubic_cell_side_angstrom": 11.685, "positions_angstrom": {"Al": [[3.528, 3.977, 7.733], [2.939, 6.429, 8.096], [6.737, 3.363, 10.322], [4.919, 9.795, 6.41], [2.162, 8.274, 1.668], [9.791, 11.571, 7.999], [5.984, 2.018, 3.421], [6.418, 10.383, 4.413], [1.071, 7.356, 9.596], [9.118, 4.388, 3.149], [4.934, 11.439, 2.245], [9.675, 9.14, 7.526], [3.059, 3.235, 0.714], [3.15, 7.985, 5.948], [8.617, 2.036, 3.92], [5.438, 9.778, 9.453], [9.279, 10.793, 0.976], [10.75, 9.6, 10.953], [10.985, 5.421, 4.946], [1.134, 0.608, 10.166], [0.558, 6.846, 3.112], [2.843, 1.565, 6.995], [1.414, 3.042, 8.862], [1.856, 5.634, 5.858]], "W": [[0.772, 3.215, 6.202], [9.409, 3.314, 11.043], [7.02, 5.867, 6.778], [9.611, 6.65, 6.955], [3.462, 1.871, 2.878], [8.692, 8.227, 0.266], [10.164, 7.359, 9.533], [6.33, 9.047, 2.026], [9.943, 1.839, 1.588], [2.355, 10.6, 6.459], [10.753, 11.513, 3.405], [10.21, 1.451, 5.979], [3.238, 11.504, 9.098], [2.117, 5.575, 1.136], [5.764, 7.414, 4.393], [0.564, 0.795, 7.687], [7.072, 1.448, 5.833], [3.07, 6.599, 3.697], [7.692, 7.69, 8.916], [4.15, 0.242, 4.829], [7.593, 0.185, 2.518], [11.316, 4.549, 1.618], [8.324, 10.33, 9.938], [2.957, 9.016, 8.515], [7.95, 1.239, 11.542], [5.525, 5.449, 9.193], [6.154, 7.671, 11.152], [4.52, 7.098, 1.64], [11.661, 7.206, 0.357], [5.395, 2.01, 0.776], [7.625, 8.463, 5.983], [4.062, 2.61, 9.97], [9.071, 3.832, 6.142], [2.179, 10.945, 2.397], [11.39, 10.605, 6.035], [0.19, 11.617, 0.74], [10.245, 0.681, 10.462], [1.386, 0.935, 4.73], [4.33, 2.893, 5.326], [7.318, 3.538, 1.462], [10.548, 2.743, 8.529], [11.345, 5.054, 10.453], [8.448, 6.447, 4.535], [5.89, 0.725, 9.866], [6.75, 4.288, 4.55], [3.957, 9.312, 3.586], [7.234, 10.584, 7.497], [5.11, 4.913, 0.122], [3.135, 0.593, 0.223], [7.1, 6.266, 2.086], [8.044, 5.682, 11.239], [10.458, 8.39, 4.807], [8.072, 1.756, 8.562], [0.488, 7.914, 6.941], [6.215, 3.386, 7.496], [4.072, 9.647, 0.452], [4.551, 5.519, 5.919], [0.537, 2.813, 11.448], [1.687, 9.713, 11.136], [11.073, 2.857, 3.966], [4.696, 4.436, 2.781], [0.018, 5.271, 7.832], [5.187, 0.632, 7.38], [5.299, 7.668, 7.822], [8.688, 4.77, 8.796], [6.463, 10.753, 0.135], [8.593, 9.109, 3.159], [1.026, 1.928, 2.157], [3.524, 7.353, 10.698], [11.292, 9.244, 1.956], [1.328, 9.253, 4.226], [9.781, 6.773, 2.245], [8.852, 10.923, 5.345], [0.421, 9.986, 8.689], [2.55, 4.923, 10.281], [1.875, 4.114, 3.647]]}}, "structure_relaxed_by_dft": {"cubic_cell_side_angstrom": 11.672, "positions_angstrom": {"Al": [[3.492, 3.925, 7.773], [2.949, 6.362, 8.125], [6.629, 3.279, 10.265], [4.932, 9.798, 6.438], [2.198, 8.367, 1.622], [9.77, 11.572, 7.985], [5.992, 1.989, 3.423], [6.429, 10.506, 4.436], [1.016, 7.352, 9.533], [9.188, 4.375, 3.057], [4.998, 11.383, 2.223], [9.66, 9.134, 7.514], [2.979, 3.297, 0.795], [3.171, 7.95, 5.987], [8.622, 2.091, 3.916], [5.537, 9.689, 9.437], [9.397, 10.84, 0.881], [10.827, 9.574, 10.883], [10.942, 5.407, 4.929], [1.188, 0.686, 10.099], [0.551, 6.876, 3.086], [2.877, 1.505, 7.077], [1.341, 3.129, 8.889], [1.817, 5.672, 5.856]], "W": [[0.888, 3.218, 6.24], [9.309, 3.312, 11.028], [7.001, 5.863, 6.716], [9.577, 6.658, 6.878], [3.474, 1.844, 2.887], [8.782, 8.186, 0.206], [10.057, 7.319, 9.556], [6.378, 8.733, 2.273], [9.974, 1.857, 1.547], [2.335, 10.554, 6.504], [10.784, 11.557, 3.412], [10.186, 1.516, 6.007], [3.295, 11.396, 9.149], [2.26, 5.707, 1.205], [5.637, 7.228, 4.429], [0.525, 0.876, 7.665], [7.043, 1.419, 5.819], [3.025, 6.685, 3.696], [7.637, 7.682, 8.826], [4.091, 0.155, 4.831], [7.69, 0.236, 2.452], [11.492, 4.569, 1.691], [8.386, 10.314, 9.923], [2.948, 8.948, 8.516], [7.886, 1.159, 11.488], [5.47, 5.411, 9.163], [6.105, 7.651, 11.193], [4.514, 7.14, 1.639], [0.009, 7.175, 0.328], [5.365, 2.065, 0.818], [7.59, 8.439, 5.903], [3.931, 2.544, 10.049], [8.88, 3.842, 6.146], [2.171, 10.945, 2.42], [11.39, 10.617, 6.031], [0.23, 11.634, 0.7], [10.253, 0.719, 10.419], [1.4, 0.946, 4.74], [4.283, 2.814, 5.321], [7.347, 3.508, 1.439], [10.455, 2.801, 8.506], [11.271, 5.025, 10.402], [8.428, 6.459, 4.429], [5.672, 0.544, 10.153], [6.734, 4.291, 4.491], [3.977, 9.312, 3.627], [7.232, 10.561, 7.475], [5.062, 4.927, 0.116], [3.033, 0.681, 0.318], [7.103, 6.154, 2.035], [7.911, 5.665, 11.139], [10.396, 8.402, 4.777], [8.003, 1.701, 8.584], [0.493, 7.946, 6.857], [6.17, 3.378, 7.419], [4.182, 9.847, 0.207], [4.493, 5.429, 5.918], [0.485, 2.814, 11.446], [1.749, 9.743, 11.06], [11.127, 2.853, 4.049], [4.645, 4.449, 2.791], [11.602, 5.287, 7.792], [5.234, 0.627, 7.466], [5.269, 7.625, 7.787], [8.571, 4.758, 8.722], [6.774, 10.447, 0.307], [8.722, 9.392, 3.045], [1.021, 1.932, 2.198], [3.448, 7.382, 10.74], [11.318, 9.279, 1.93], [1.343, 9.214, 4.241], [9.825, 6.752, 2.179], [8.867, 10.928, 5.318], [0.441, 10.034, 8.629], [2.544, 4.929, 10.323], [1.946, 4.099, 3.67]]}}, "run_times": ["tight r²SCAN relaxation in our DFT code, 6 runs (100 atoms): 28 to 67 s each on 16 vCPUs (AMD EPYC, Intel Xeon).", "r²SCAN relaxations in our DFT code at a strain of each sign, 12 runs (100 atoms): 44 to 135 s each on 16 vCPUs (AMD EPYC, Intel Xeon)."]}